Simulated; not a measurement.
{"material": "perovskite SrTiO₃ with 2 N for O and 1 O vacancy in 8 formula units, in the lowest arrangement found, stress-free", "wanted": "its permittivity, soft modes and gap, as a capacitor's dielectric", "series": ["perovskite SrTiO₃ with n times 2 N for O and 1 O vacancy, in the lowest arrangement found, stress-free: the share changes", "perovskite ATiO₃ with 2 N for O and 1 O vacancy in 8 formula units, in the lowest arrangement found, stress-free: A changes", "perovskite SrMO₃ with 2 N for O and 1 O vacancy in 8 formula units, in the lowest arrangement found, stress-free: M changes"], "method": "Plane-wave PAW DFT in VASP 6.6.1 (a patched build, r10), at 0 K and without spin, in a neutral periodic cell, Sr₈Ti₈O₂₁N₂. It has a cutoff of 600 eV, mostly the GW potentials, a correction for Pulay stress, and 8 k-points, moved a quarter of a step off Γ. The learned potential PET-MAD relaxed all 43 distinct arrangements of the added and missing atoms. It then searched for distortions from 217 shaken starts, and PBEsol relaxed its lowest 6 minima and went on from the lowest. The arrangements had two searches, of which the second and longer favoured symmetric ones, and replaced the first only if PBEsol put it 3 meV per formula unit lower. Each functional relaxed the atoms and the lattice itself, and went on downhill wherever a vibration at Γ was unstable, alone or with a strain, whose stiffness was taken from the learned potential. So only distortions with this cell's period were tried. Force constants are by central differences: along all 114 directions in PBEsol, and along the soft and polar ones (21 in r²SCAN+rVV10 and 30 in the LDA) in the others, with PBEsol's between the rest. Optical permittivities and Born charges are by perturbation theory, which VASP doesn't have for meta-GGAs. So each permittivity that is labelled r²SCAN+rVV10 has that functional's structure and forces, but PBEsol's optical part and Born charges on that structure. For fields of 1 MV/cm, the atoms are relaxed at fixed strain under the field's forces on their zero-field Born charges, with the symmetry that the field leaves. Gaps are on a finer mesh through Γ. A hybrid's is for the r²SCAN+rVV10 structure, as PBEsol's gap there plus the hybrid's change from it on a coarse mesh. The dielectric-dependent hybrid is PBE0 with its share of exact exchange set to 1 over PBEsol's mean optical permittivity there.", "definitions": "Permittivities are relative and at fixed strain, for one domain with classical ions at 0 K, and have no part from moving walls, hopping defects or carriers. a, b and c are the conventional axes of the ideal perovskite structure, as this cell deforms them. Where it shears them, values along a, b and c are along the three perpendicular directions that lie nearest to them. A mean is a third of the trace. A numerical range is for every force constant being 0.1 eV/Å² stiffer or softer, and a permittivity is given as over a value where a direction that carries a dipole is too flat to resolve. The permittivity between two fields is the change in electric displacement over the change in field, each applied to the relaxed cell. An axis's soft mode is the lowest transverse vibration that gives at least a tenth of the ions' permittivity along it, or else the one that gives most. Where several give about a tenth, a slight change in the forces can change which that is. A negative frequency is an imaginary one. A polar distortion is one that allows a polarisation which the ions on their ideal sites wouldn't, and may be only a dopant's off-centring. Shifts are from the nearest ideal sites, less the anions' mean shift. Their polarisation has no part from the electrons, and includes that of the atoms that move around a dopant or vacancy, which isn't ferroelectricity. Space groups hold within 0.012 Å, and coordinations are Hoppe's effective ones. A cell's framework is the bonds of the cations on Ti's sites, up to 1.3 times each one's mean length. The cell counts as its phase while it keeps most of the ideal framework's bonds, gains few others, and keeps roughly its shape, so it may be tilted, distorted, or rebuilt around a dopant.", "known_errors": ["Against measurements, where the first method is judged by marks that were set beforehand. In these checks alone, a cell with any polar distortion counts as having a 1/ε of 0, since none of the measured crystals is ferroelectric.", "1/ε of titanates and KTaO₃ at room temperature, in r²SCAN+rVV10, PBEsol and the LDA: 5 values are off by a mean 46%, 61% and 32%, or with signs −43%, −61% and −12% (mark 20%). That misses. Scored again afterwards, with each polar cell's own permittivity: 5 values are off by a mean 36%, 42% and 32%, or with signs −33%, −41% and −12%.", "1/ε of rutile, titanates and BaZrO₃ under 50 K, in r²SCAN+rVV10, PBEsol and the LDA: 6 values are off by a mean 32%, 49% and 31%, or with signs −27%, −49% and −2.7% (mark 20%). That misses.", "1/ε between undoped oxides or their axes, in r²SCAN+rVV10, PBEsol and the LDA: 20 changes are off by 23%, 24% and 26% of their mean size (mark 50%); the sign is right in 20, 20 and 20 of 20 (mark 80%). That passes. Scored again afterwards, with each polar cell's own permittivity: 20 changes are off by 24%, 26% and 26% of their mean size; the sign is right in 20, 19 and 20 of 20.", "1/ε with doping or alloying, in rutile, perovskites and MgO, where Al in rutile has only a sign, in r²SCAN+rVV10, PBEsol and the LDA: 7 changes are off by 132%, 122% and 136% of their mean size (mark 50%); the sign is right in 8, 5 and 7 of 10 (mark 80%). That misses. Scored again afterwards, with each polar cell's own permittivity: 7 changes are off by 62%, 72% and 63% of their mean size; the sign is right in 8, 6 and 7 of 10.", "Whether a crystal, alloy or strained film is ferroelectric when cold, in r²SCAN+rVV10, PBEsol and the LDA: it's right in 17, 15 and 17 of 19 (mark 80%). That passes.", "SrTiO₃'s permittivity between ±1 MV/cm at room temperature, from a fit that is probably extrapolated, and which of two directions in rutile a field lowers more, in r²SCAN+rVV10, PBEsol and the LDA: 1 value is off by 39%, 54% and 17%, or with signs 39%, 54% and 17% (mark 30%); the sign is right in 1, 1 and 1 of 1 (mark 100%). That misses.", "Undoped oxides' soft modes at room temperature, in r²SCAN+rVV10, PBEsol and the LDA: 11 values are off by a mean 17%, 27% and 15%, or with signs −14%, −27% and −9% (mark 15%). That misses.", "Undoped oxides' lattice constants at room temperature, in r²SCAN+rVV10, PBEsol and the LDA: 12 values are off by a mean 0.2%, 0.3% and 1.2%, or with signs −0.2%, −0.3% and −1.2% (mark 0.5%). That passes.", "Undoped oxides' optical permittivity, which for the first method is PBEsol's on its structure, in r²SCAN+rVV10, PBEsol and the LDA: 7 values are off by a mean 15%, 16% and 15%, or with signs 15%, 16% and 15% (mark 10%). That misses.", "Undoped oxides' gaps, mostly optical ones, in HSE06, the dielectric-dependent hybrid, r²SCAN+rVV10, PBEsol and the LDA: 18 values are off by a mean 8%, 6%, 29%, 42% and 40%, or with signs −2.6%, 3.0%, −29%, −42% and −40% (mark 10%); 11 changes are off by 38%, 20%, 38%, 48% and 43% of their mean size (mark 50%); the sign is right in 10, 11, 10, 9 and 10 of 11 (mark 80%). That passes.", "Undoped SrTiO₃ is slightly ferroelectric here in r²SCAN+rVV10 and PBEsol, but not in the LDA, so a change that undoes this can raise its permittivity. The real crystal isn't polar even when cold, because of its ions' quantum motion, which is left out here.", "A ferroelectric cell's permittivity is that of one frozen domain. So a dopant or strain that makes it more polar can lower it here, and yet raise it at room temperature, by bringing the Curie point nearer. No such permittivity has a check against measurements.", "A finer k-mesh moved a soft mode's force constant by up to 0.1 eV/Å² in rutile, anatase and SrTiO₃, which is about 3% of a permittivity of 100, and 30% of one of 1,000. Equivalent axes can differ by as much. Four cases were repeated whole on finer meshes, which moved their gaps by under 1%.", "In the first 63 repeats in Quantum ESPRESSO, with other potentials, PBEsol's 1/ε differed by a median 3%. Soft crystals differed more: KTaO₃'s permittivity was about 330 here and 2,500 there, and BaO's 109 and 75.", "A doped cell is one arrangement, and not an average over them. So the arrangement, and the cell's shape, can decide the sign of a change, and of a trend with the share.", "The learned potential slightly favours polar forms. Of the first 135 cells that were searched again from another seed, two ended lower, by 1 and 4 meV per formula unit. "], "doubts": ["Some of these results are doubtful; see the notes after them."], "static_permittivity_along_a_b_c": {"r²SCAN+rVV10": [128, 271, 162], "PBEsol": [127, 341, 190], "LDA": [136, 193, 123]}, "mean_static_permittivity": {"r²SCAN+rVV10": 187, "PBEsol": 220, "LDA": 150}, "optical_permittivity_along_a_b_c": {"PBEsol on the r²SCAN+rVV10 structure": [6.44, 6.27, 6.22], "PBEsol": [6.42, 6.26, 6.21], "LDA": [6.59, 6.32, 6.26]}, "along b (the most polarisable axis in PBEsol)": {"static_permittivity's_numerical_range": {"r²SCAN+rVV10": [235, 322], "PBEsol": [283, "no upper bound"], "LDA": [174, 224]}, "permittivity_between_fields_of_±1_MV_per_cm": {"r²SCAN+rVV10": 140, "PBEsol": 158, "LDA": 123}, "polarisation_gained_in_each_field_uC_per_cm2": {"r²SCAN+rVV10": [13.9, 10.73], "PBEsol": [16.01, 11.85], "LDA": [10.69, 10.98]}, "energy_stored_in_each_field_J_per_cm3": {"r²SCAN+rVV10": [4.48, 4.41], "PBEsol": [4.33, 4.77], "LDA": [4.37, 4.7]}}, "soft_mode_along_a_b_c_per_cm": {"r²SCAN+rVV10": [105, 74, 100], "PBEsol": [132, 64, 89], "LDA": [99, 85, 106]}, "its_share_of_the_ions'_permittivity": {"r²SCAN+rVV10": [0.34, 0.82, 0.47], "PBEsol": [0.32, 0.64, 0.12], "LDA": [0.1, 0.51, 0.15]}, "the_cell's_lowest_and_highest_optical_vibration_per_cm": {"PBEsol": [37, 999]}, "gap_eV": {"r²SCAN+rVV10": 1.7, "PBEsol": 1.4, "LDA": 1.31, "HSE06": 2.7, "dielectric-dependent hybrid": 2.68}, "dielectric-dependent_hybrid's_share_of_exact_exchange": 0.158, "space_group": {"r²SCAN+rVV10": "Pm, whose arrangement is itself polar", "PBEsol": "P1, with a polar distortion", "LDA": "P1, with a polar distortion"}, "a_b_c_A": {"r²SCAN+rVV10": [3.912, 3.91, 3.9], "PBEsol": [3.909, 3.903, 3.891], "LDA": [3.87, 3.864, 3.856]}, "angles_deg": {"r²SCAN+rVV10": [90.0, 90.0, 90.1], "PBEsol": [90.0, 90.0, 90.1], "LDA": [90.0, 89.9, 90.1]}, "volume_per_formula_unit_A3": {"r²SCAN+rVV10": 59.67, "PBEsol": 59.35, "LDA": 57.66}, "mean_polar_shift_of_Ti_along_a_b_c_A": {"r²SCAN+rVV10": [-0.056, -0.002, 0.0], "PBEsol": [-0.062, -0.002, 0.004], "LDA": [-0.037, 0.007, 0.004]}, "polarisation_of_the_ions'_shifts_by_formal_charges_uC_per_cm2": {"r²SCAN+rVV10": 7.7, "PBEsol": 8.6, "LDA": 5.5}, "mean_angle_at_the_anions_that_join_octahedra_deg": {"r²SCAN+rVV10": 172.8, "PBEsol": 171.2, "LDA": 170.5}, "saddles_that_it_left": {"PBEsol": ["Pm, with a vibration of 25i per cm, for a gain of 0.19 meV per formula unit"]}, "what_explains_them_in_r²SCAN+rVV10": {"by_element": {"Sr": {"mean_bond_A": 2.748, "shortest_bond_A": 2.558, "coordination": 11.2, "largest_shift_A": 0.1, "mean_PBEsol_born_charge_along_a_b_c_e": [2.48, 2.6, 2.51]}, "Ti": {"mean_bond_A": 1.942, "shortest_bond_A": 1.779, "coordination": 5.6, "largest_shift_A": 0.17, "mean_PBEsol_born_charge_along_a_b_c_e": [6.77, 6.35, 6.73]}, "O": {"largest_shift_A": 0.33, "mean_PBEsol_born_charge_along_a_b_c_e": [-3.15, -3.02, -3.33]}, "N": {"largest_shift_A": 0.18, "mean_PBEsol_born_charge_along_a_b_c_e": [-3.91, -4.09, -2.0]}}, "framework's_bonds": {"ideal": 46, "lost": 0, "new": 0}, "cations_on_the_sites_beside_each_anion_vacancy": ["Ti Ti"], "valence_edge": {"over_the_mean_potential_at_the_oxygen_cores_eV": 122.84, "elements'_shares": {"O": 0.58, "N": 0.32, "Ti": 0.06}}, "conduction_edge": {"over_the_mean_potential_at_the_oxygen_cores_eV": 124.54, "elements'_shares": {"Ti": 0.94}}}, "changes": {"from": "perovskite SrTiO₃, stress-free", "1000 over the mean static permittivity": {"r²SCAN+rVV10": 3.9, "PBEsol": 1.5, "LDA": 5.1, "methods_agree_on_the_sign": "yes"}, "the permittivity between fields of ±1 MV/cm along the most polarisable axis": {"r²SCAN+rVV10": -99.0, "PBEsol": -109.0, "LDA": -72.0, "methods_agree_on_the_sign": "yes"}, "the gap, in eV": {"r²SCAN+rVV10": -0.68, "PBEsol": -0.72, "LDA": -0.67, "HSE06": -0.79, "dielectric-dependent hybrid": -0.74, "methods_agree_on_the_sign": "yes"}}, "r²SCAN+rVV10_structure": {"cell_A": [[7.824, -0.003, 0.0], [-0.003, 7.821, 0.0], [0.0, 0.0, 7.801]], "fractional_positions": {"Sr": "0.0050 0.0005 0.9922; 0.0050 0.0005 0.5078; 0.0024 0.4987 0.9953; 0.0024 0.4987 0.5047; 0.4917 0.0028 0.9972; 0.4917 0.0028 0.5028; 0.4909 0.4964 0.9977; 0.4909 0.4964 0.5023", "Ti": "0.2310 0.2458 0.2500; 0.2480 0.2506 0.7500; 0.2483 0.7555 0.2500; 0.2467 0.7484 0.7500; 0.7495 0.2694 0.2500; 0.7462 0.2457 0.7500; 0.7474 0.7301 0.2500; 0.7455 0.7537 0.7500", "O": "0.2565 0.2511 0.9975; 0.2498 0.9948 0.2500; 0.2565 0.2511 0.5025; 0.0031 0.2510 0.7500; 0.2537 0.9996 0.7500; 0.2516 0.7471 0.9993; 0.9978 0.7636 0.2500; 0.2591 0.4996 0.2500; 0.2516 0.7471 0.5007; 0.0023 0.7515 0.7500; 0.2491 0.5007 0.7500; 0.7509 0.2363 0.9994; 0.5152 0.2100 0.2500; 0.7509 0.2363 0.5006; 0.5024 0.2564 0.7500; 0.7500 0.0020 0.7500; 0.7526 0.7754 0.0039; 0.5057 0.7735 0.2500; 0.7526 0.7754 0.4961; 0.5023 0.7462 0.7500; 0.7553 0.5045 0.7500", "N": "0.9970 0.2281 0.2500; 0.7416 0.5026 0.2500"}}, "notes_on_the_results": {"doubts": ["In PBEsol a vibration that carries a dipole is so soft that the static permittivity along b (the most polarisable axis in PBEsol) is uncertain by more than 20%.", "The cell has a polar distortion in PBEsol and the LDA but not in r²SCAN+rVV10, so their static permittivities may lie on opposite sides of a polar instability.", "In r²SCAN+rVV10, PBEsol and the LDA the cell is polar, so its permittivity may be a frozen ferroelectric's, and far from that at room temperature."]}, "run_times": ["a search with the learned potential PET-MAD (39 atoms): 367 s on 16 vCPUs (AMD EPYC).", "a search with the learned potential PET-MAD (39 atoms): 429 s on 32 vCPUs (AMD EPYC).", "PBEsol relaxation in VASP, 8 runs (39 atoms): 338 to 770 s each on 32 vCPUs (AMD EPYC, Intel Xeon).", "PBEsol forces on displaced atoms in VASP, 21 runs (39 atoms): 932 to 2,856 s each on 32 vCPUs (AMD EPYC, Intel Xeon).", "r²SCAN+rVV10 relaxation in VASP, 2 runs (39 atoms): 1,423 to 1,558 s each on 32 vCPUs (AMD EPYC).", "PBEsol permittivity and Born charges by perturbation theory in VASP, 2 runs (39 atoms): 1,343 to 1,759 s each on 32 vCPUs (AMD EPYC).", "r²SCAN+rVV10 forces on displaced atoms in VASP, 6 runs (39 atoms): 706 to 1,216 s each on 32 vCPUs (AMD EPYC, Intel Xeon).", "r²SCAN+rVV10 relaxation under constant forces in VASP, 4 runs (39 atoms): 1,046 to 1,795 s each on 32 vCPUs (AMD EPYC).", "r²SCAN+rVV10 levels on a fine mesh in VASP (39 atoms): 1,373 s on 32 vCPUs (AMD EPYC).", "PBEsol relaxation under constant forces in VASP, 2 runs (39 atoms): 740 to 908 s each on 32 vCPUs (AMD EPYC).", "PBEsol levels on a fine mesh in VASP, 2 runs (39 atoms): 412 to 667 s each on 32 vCPUs (AMD EPYC, Intel Xeon).", "LDA relaxation in VASP (39 atoms): 905 s on 32 vCPUs (AMD EPYC).", "LDA forces on displaced atoms in VASP, 8 runs (39 atoms): 278 to 1,726 s each on 32 vCPUs (AMD EPYC, Intel Xeon).", "LDA permittivity and Born charges by perturbation theory in VASP (39 atoms): 1,617 s on 32 vCPUs (AMD EPYC).", "LDA relaxation under constant forces in VASP, 2 runs (39 atoms): 590 to 598 s each on 32 vCPUs (AMD EPYC).", "LDA levels on a fine mesh in VASP (39 atoms): 766 s on 32 vCPUs (AMD EPYC).", "HSE06 single point in VASP (39 atoms): 1,281 s on 32 vCPUs (AMD EPYC).", "dielectric-dependent hybrid single point in VASP (39 atoms): 883 s on 32 vCPUs (AMD EPYC)."]}